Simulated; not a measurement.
{"subject": "Segregation of C as an interstitial to the Σ5 (310)[001] symmetric tilt boundary of NiAl (CsCl type)", "series": ["Guests as interstitials at the Σ5 (310)[001] symmetric tilt boundary of NiAl (CsCl type), in which the guest changes", "C as an interstitial at the grain boundaries of NiAl (CsCl type), in which the boundary changes"], "method": "Plane-wave PAW r²SCAN, at a cutoff of 480 eV, with no spin–orbit coupling, zero-point energy or entropy. The periodic cell has 168 sites and one guest for every 0.78 nm² of the boundary, 8.6 Å from its images. Its size is fixed, and its second boundary, whose atoms are held, is 13.1 Å away. The learned potential PET-MAD proposed forms at the boundary from 66 starts. r²SCAN relaxed 6 of those forms, mostly the likeliest to be lowest. The perfect crystal, in a cell of 128 sites, was searched likewise. Throughout, the perfect crystal included, the guest is an added atom. It may prefer another sort of site, which isn't compared here. A guest beside a vacancy wasn't tried, and a large one may lie lower there. Relaxations ran to 0.015 eV/Å, looser than the program's default, on 5 k-points with a Gaussian smearing of 0.25 eV. Each energy is a single point on 28 k-points, at a smearing of 0.15 eV, with a search for lower electronic states, extrapolated to no smearing. In those the program solves a few k-points and interpolates to the rest, which isn't its default, and the search's trials take a coarser mesh. The other cells' meshes are about as dense. The other methods are such single points on r²SCAN's lowest structures, scaled to their own volume of NiAl: PBEsol (390 eV, lengths × 0.9993) and RPBE (390 eV, lengths × 1.0186). Neighbours are an element's atoms up to 1.25 times as far as its nearest. A Bader charge is left out where the program warned that the basins are ill-defined. A segregation energy is a form's energy less that of the guest's lowest form in the perfect crystal, so a negative one means that the boundary binds it. Whether the guest would dissolve or precipitate isn't tested.", "known_errors": "In our tests on 6 cases in conducting compounds, twice the area moved the lowest segregation energy by 0.03 eV on average (3% of the mean size, and at most 0.05 eV), and the change in the work of separation by 0.02 eV on average (2% of the mean size, and at most 0.03 eV). Harder searches on other potentials found a form over 0.05 eV lower, in the bulk or at the boundary, in 1 of 20 random cases, and on the faces in 1 of 20. The wider cells were of NiAl, RuAl and TiN, the searches were in those, ZrN and TaN, and neither had a silicide or an antisite. An added guest in a conducting compound has many forms. ", "lab_check": "Too few measurements could be compared to pass or fail our segregation energies in conducting compounds. Against the only one, a loosely measured free energy in NiAl, r²SCAN bound the guest too strongly, by 438% of the measured size.", "clean_boundary": {"method": "r²SCAN", "crystal": "CsCl type", "sigma": 5, "disorientation_deg": 36.87, "energy_J_m2": 1.22, "excess_volume_A": 0.39, "work_of_separation_J_m2": 3.52, "roomiest_hole_radius_A": 2.18, "roomiest_hole_radius_in_the_bulk_A": 1.6, "repeat_in_coincidence_cells": 1, "found_by": "A search of 664 trials on interatomic potentials, ranked by the learned PET-MAD, varied the grains' slide, the boundary's number of atoms and its repeat, at the crystal's composition. r²SCAN relaxed the lowest candidates, and this is the lowest of those that ended soundly, or the simplest that ties with it."}, "in_the_perfect_crystal": [{"form": "interstitial", "r²SCAN": {"nearest_site_of_the_clean_cell_A": 1.43, "guest_to_neighbours_A": {"Al": [1.85, 1.86], "Ni": [1.95, 1.95, 1.95, 1.95]}, "guest_Voronoi_volume_A3": 7.1, "largest_move_of_the_host_A": 0.42, "guest_Bader_charge_e": -1.99}}, {"form": "interstitial", "r²SCAN": {"nearest_site_of_the_clean_cell_A": 1.43, "guest_to_neighbours_A": {"Ni": [1.8, 1.8], "Al": [2.04, 2.04, 2.04, 2.04]}, "guest_Voronoi_volume_A3": 7.5, "largest_move_of_the_host_A": 0.37, "guest_Bader_charge_e": -2.45, "above_the_lowest_eV": 0.06}}], "at_the_boundary": [{"form": "interstitial, on the plane", "such_places_per_nm2": 3.86, "r²SCAN": {"nearest_site_of_the_clean_cell_A": 2.01, "guest_to_neighbours_A": {"Ni": [2.05, 2.05, 2.05, 2.05, 2.11, 2.11], "Al": [2.2, 2.2]}, "guest_Voronoi_volume_A3": 7.8, "largest_move_of_the_host_A": 0.2, "segregation_energy_eV": -2.0}}, {"form": "interstitial, on the plane", "such_places_per_nm2": 3.86, "r²SCAN": {"nearest_site_of_the_clean_cell_A": 2.16, "guest_to_neighbours_A": {"Ni": [2.09, 2.1], "Al": [2.16, 2.16, 2.16, 2.16, 2.28, 2.28]}, "guest_Voronoi_volume_A3": 8.6, "largest_move_of_the_host_A": 0.25, "guest_Bader_charge_e": -2.78, "segregation_energy_eV": -1.75}}, {"form": "interstitial, on the plane", "such_places_per_nm2": 3.86, "r²SCAN": {"nearest_site_of_the_clean_cell_A": 1.6, "guest_to_neighbours_A": {"Ni": [1.83, 1.84, 1.84], "Al": [2.39, 2.39, 2.39, 2.39]}, "guest_Voronoi_volume_A3": 9.5, "largest_move_of_the_host_A": 0.23, "segregation_energy_eV": -1.61}}, {"form": "interstitial, on the plane", "such_places_per_nm2": 3.86, "r²SCAN": {"nearest_site_of_the_clean_cell_A": 1.45, "guest_to_neighbours_A": {"Ni": [1.89, 1.89], "Al": [1.99, 1.99, 2.13, 2.14]}, "guest_Voronoi_volume_A3": 8.3, "largest_move_of_the_host_A": 0.46, "guest_Bader_charge_e": -2.57, "segregation_energy_eV": -1.44}}, {"form": "interstitial, 1.6 Å from the plane", "such_places_per_nm2": 7.71, "r²SCAN": {"nearest_site_of_the_clean_cell_A": 1.48, "guest_to_neighbours_A": {"Ni": [1.83, 1.83], "Al": [1.99, 2.02, 2.12, 2.32]}, "guest_Voronoi_volume_A3": 8.4, "largest_move_of_the_host_A": 0.36, "segregation_energy_eV": -0.95}}, {"form": "interstitial, 2.9 Å from the plane", "such_places_per_nm2": 7.71, "r²SCAN": {"nearest_site_of_the_clean_cell_A": 1.15, "guest_to_neighbours_A": {"Ni": [1.97, 1.97, 2.04, 2.04], "Al": [2.0, 2.01]}, "guest_Voronoi_volume_A3": 8.1, "largest_move_of_the_host_A": 0.85, "segregation_energy_eV": -0.88}}], "lowest_form": {"segregation_energy_eV": {"r²SCAN": -2.0, "PBEsol": -1.96, "RPBE": -1.57}, "agreement": "The methods agree on the sign. In r²SCAN, PBEsol and RPBE the boundary binds the guest. They span 0.43 eV, or 21% of the largest."}, "cohesion": {"method": "The cell is parted at the weakest cut that was found for the clean boundary (others may be as weak) by 13 Å of vacuum, with a dipole correction, and relaxed. The change in the work of separation is the guest's energy on the faces less that in its lowest form at the boundary (Rice and Wang's measure), so a positive one strengthens it and a negative one embrittles it. This is ideal brittle parting, with no plasticity, and it matters only as far as the guest gathers there. r²SCAN relaxed 3 of the potential's forms on the faces.", "lab_check": "Too few measurements could be compared to pass or fail our changes to cohesion in conducting compounds. r²SCAN had the right sign for 0 of 2 guests that mechanical tests find to strengthen NiAl's boundaries, or for 2 of 2 with the guest left where the cut finds it. No other compound was checked.", "doubts": ["Some of these results are doubtful; see the notes after them."], "with_the_guest_in_its_lowest_form_on_or_just_under_either_face": {"form": "added, 0.3 Å beyond the outermost plane of a face that ends in Ni", "r²SCAN": {"guest_to_neighbours_A": {"Ni": [1.76, 1.76], "Al": [2.08, 2.09]}, "largest_move_of_the_host_A": 0.31, "guest_Bader_charge_e": -1.59, "change_in_work_function_eV": 0.38, "segregation_energy_eV": -2.57}, "change_in_work_of_separation_eV_per_guest": {"r²SCAN": -0.57, "PBEsol": -0.41, "RPBE": -0.63}, "at_this_coverage": {"r²SCAN": {"J_m2": -0.12, "percent_of_the_clean_work": -3.3}}, "agreement": "The methods agree on the sign. In r²SCAN, PBEsol and RPBE it lowers the work of separation of the boundary. They span 0.22 eV, or 35% of the largest."}, "with_the_guest_left_where_that_cut_finds_it": {"form": "added, 0.2 Å beyond the outermost plane of a face that ends in Al and Ni", "r²SCAN": {"guest_to_neighbours_A": {"Al": [2.01, 2.01, 2.06, 2.06], "Ni": [2.12]}, "largest_move_of_the_host_A": 0.29, "guest_Bader_charge_e": -2.68, "change_in_work_function_eV": 0.03, "segregation_energy_eV": -2.07}, "change_in_work_of_separation_eV_per_guest": {"r²SCAN": -0.07, "PBEsol": 0.11, "RPBE": -0.25}, "at_this_coverage": {"r²SCAN": {"J_m2": -0.01, "percent_of_the_clean_work": -0.4}}, "agreement": "The methods disagree on the sign. In r²SCAN and RPBE it lowers the work of this parting, which isn't the easiest. In PBEsol it raises the work of this parting, which isn't the easiest. They span 0.36 eV, or 144% of the largest."}, "notes_on_the_results": {"doubts": ["In r²SCAN, on the faces, the cell without the guest is magnetic, which may be an artefact."]}}, "structure": {"about": "The lowest form at the boundary, relaxed in r²SCAN, in Å, from the guest outwards. The boundary is normal to z.", "cell": [[8.591, 0.0, 0.0], [0.0, 9.056, 0.0], [0.0, 0.0, 26.144]], "atoms": "C 0.00 0.00 0.00; Ni 1.34 1.01 -1.18; Ni -1.35 1.00 -1.18; Ni 1.34 1.01 1.18; Ni -1.34 1.01 1.18; Ni 1.34 -1.62 0.00; Ni -1.34 -1.63 0.00; Al 0.00 -0.84 -2.04; Al 0.00 -0.84 2.04; Al 0.00 2.96 0.00; Al 0.00 1.94 -2.96; Al 0.00 1.94 2.96; Al 2.88 -0.79 -1.92; Al 2.88 -0.79 1.92; Al -2.88 -0.79 1.92; Al -2.88 -0.80 -1.92; Al 0.00 -3.47 1.29; Al 0.00 -3.47 -1.29; Al 2.85 2.83 0.00; Al -2.85 2.83 0.00; Ni 1.44 0.11 -3.78; Ni 1.45 0.11 3.78; Ni -1.45 0.11 3.78; Ni -1.45 0.11 -3.78; Ni 1.44 -2.58 -3.01; Ni 1.44 -2.58 3.01; Ni -1.44 -2.58 3.01; Ni -1.44 -2.58 -3.01; Ni 1.43 3.70 -2.00; Ni 1.43 3.70 2.00; Ni -1.43 3.70 -2.00; Ni -1.43 3.70 2.00; Al 2.86 1.93 -2.91; Al 2.86 1.93 2.91; Al -2.86 1.93 -2.90; Al -2.86 1.93 2.91; Ni 4.29 1.06 -1.19; Ni -4.29 1.06 1.19; Ni -4.30 -1.77 0.00; Al -2.86 -3.47 1.27; Al 2.86 -3.47 -1.27; Al 2.86 -3.47 1.27; Al -2.86 -3.48 -1.27; Al 0.00 -1.68 4.78; Al 0.00 -1.68 -4.78; Ni 1.44 2.83 -4.74; Ni 1.44 2.83 4.74; Ni -1.45 2.83 -4.74; Al 0.00 1.01 5.61; Ni -1.44 2.83 4.74; Al 0.00 1.01 -5.62; Ni 4.29 0.11 -3.77; Ni 4.29 0.11 3.77; Al 2.87 -1.68 4.76; Al 2.87 -1.68 -4.76; Al -2.87 -1.68 4.76; Al -2.87 -1.68 -4.76; Ni 4.30 -2.57 -2.99; Ni -4.29 -2.57 2.99; Al 0.00 -4.42 3.86; Al 0.00 -4.42 -3.86; Ni 4.29 3.70 -2.00; Ni -4.30 3.70 2.00; Al 2.86 1.01 5.61; Al 2.86 1.01 -5.62; Al -2.87 1.01 5.61; Al -2.87 1.01 -5.62; Al 2.87 -4.42 3.85; Al 2.87 -4.42 -3.85; Al -2.87 -4.42 3.86; Al -2.87 -4.42 -3.85; Ni 1.43 -0.78 6.56; Ni 1.43 -0.78 -6.56; Ni -1.44 -0.78 6.56; Ni -1.44 -0.78 -6.56; Ni 1.43 -3.49 -5.68; Ni 1.44 -3.49 5.68; Ni -1.44 -3.49 5.68; Ni -1.44 -3.49 -5.68; Ni 4.29 2.82 -4.73; Ni 4.29 2.82 4.73; Al 0.00 3.74 -6.54; Al 0.00 3.74 6.54; Ni 1.43 1.92 7.41; Ni -1.43 1.92 7.41; Ni 1.43 1.92 -7.41; Ni -1.44 1.92 -7.41; Ni 4.29 -0.78 6.56; Ni 4.29 -0.78 -6.56; Al 0.00 -2.57 7.49; Al 0.00 -2.57 -7.49; Ni 4.29 -3.49 -5.69; Ni 4.29 -3.49 5.69; Al 2.86 3.74 -6.54; Al 2.87 3.74 6.54; Al -2.87 3.74 6.54; Al -2.87 3.74 -6.54; Al 0.00 0.11 8.35; Al 0.00 0.11 -8.35; Al 2.86 -2.57 7.49; Al 2.86 -2.57 -7.49; Al -2.87 -2.57 7.49; Al -2.87 -2.57 -7.49; Ni 4.29 1.92 7.41; Ni 4.29 1.92 -7.41; Al 2.86 0.11 8.35; Al 2.86 0.11 -8.35; Al -2.87 0.11 8.35; Al -2.87 0.11 -8.35; Ni 1.43 -4.40 8.35; Ni -1.43 -4.40 8.35; Ni 1.43 -4.40 -8.35; Ni -1.43 -4.40 -8.35; Ni 1.43 -1.66 9.34; Ni -1.44 -1.66 9.34; Ni 1.43 -1.66 -9.34; Ni -1.43 -1.66 -9.34; Al 0.00 2.85 9.23; Al 0.00 2.85 -9.23; Al 2.86 2.85 9.23; Al 2.86 2.84 -9.23; Al -2.87 2.85 9.23; Al -2.87 2.84 -9.23; Ni 1.43 0.99 10.11; Ni -1.44 0.99 10.11; Ni 1.43 0.99 -10.11; Ni -1.44 0.99 -10.11; Ni 4.29 -4.40 8.35; Ni 4.29 -4.40 -8.35; Ni 4.29 -1.66 9.34; Ni 4.29 -1.66 -9.34; Al 0.00 -3.49 10.16; Al 0.00 -3.49 -10.16; Ni 4.29 0.99 10.11; Ni 4.29 0.99 -10.11; Al 2.86 -3.49 10.16; Al 2.86 -3.49 -10.16; Al -2.87 -3.49 10.16; Al -2.87 -3.49 -10.16; Al 0.00 -0.77 11.22; Al 0.00 -0.77 -11.22; Al 2.86 -0.77 11.22; Al 2.86 -0.77 -11.22; Al -2.87 -0.77 11.22; Al -2.87 -0.77 -11.22; Ni 1.43 3.80 11.07; Ni 1.43 3.80 -11.07; Ni -1.44 3.80 11.07; Ni -1.44 3.80 -11.07; Al 0.00 1.93 11.80; Al 0.00 1.93 -11.80; Ni 1.43 -2.64 11.89; Ni -1.44 -2.64 11.89; Ni 1.43 -2.64 -11.89; Ni -1.44 -2.64 -11.89; Al 2.86 1.93 11.80; Al 2.86 1.93 -11.80; Al -2.87 1.93 11.80; Al -2.87 1.93 -11.80; Ni 4.29 3.80 11.07; Ni 4.29 3.79 -11.07; Ni 4.29 -2.64 11.89; Ni 4.29 -2.64 -11.89; Ni 1.43 0.23 13.07; Ni -1.44 0.23 13.07; Ni 4.29 0.23 13.07; Al 0.00 -4.44 13.07; Al 2.86 -4.44 13.07; Al -2.87 -4.44 13.07"}, "run_times": ["relaxations with the learned potential PET-MAD, which propose the guest's sites, 3 runs (128 to 168 atoms): 218 to 571 s each on 16 vCPUs (AMD EPYC).", "r²SCAN relaxation, 13 runs (128 to 169 atoms): 86 to 502 s each on 8 vCPUs (AMD EPYC).", "r²SCAN single point, with a search for lower electronic states, in the DFT code, 4 runs (128 to 169 atoms): 30 to 54 s each on one H200.", "r²SCAN single point, with a search for lower electronic states, in the DFT code, 10 runs (129 to 169 atoms): 35 to 123 s each on one H100.", "PBEsol stresses of the perfect crystal, for its lattice, in the DFT code (2 atoms): 5 s on 16 vCPUs (AMD EPYC).", "PBEsol single point, with a search for lower electronic states, in the DFT code, 4 runs (128 to 169 atoms): 18 to 38 s each on one H200.", "RPBE stresses of the perfect crystal, for its lattice, in the DFT code (2 atoms): 7 s on 16 vCPUs (AMD EPYC).", "RPBE single point, with a search for lower electronic states, in the DFT code, 4 runs (129 to 169 atoms): 24 to 38 s each on one H100.", "RPBE single point, with a search for lower electronic states, in the DFT code, 3 runs (128 to 169 atoms): 18 to 40 s each on one H200.", "PBEsol single point, with a search for lower electronic states, in the DFT code, 3 runs (168 to 169 atoms): 25 to 35 s each on one H100.", "r²SCAN relaxation, 3 runs (168 to 169 atoms): 24 to 35 s each on one H200.", "r²SCAN relaxation, 2 runs (169 atoms): 23 to 30 s each on one H100."]}